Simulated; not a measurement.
{"material": "amorphous Dy₀.₉Si₀.₁O₁.₅₅ on GaN", "family": "amorphous insulators on GaN and silicon carbide", "design": {"channel": "GaN", "host": "Dy", "guest": "Si", "share": 0.1, "nitrogen": 0}, "what": "one cell of amorphous Dy₀.₉Si₀.₁O₁.₅₅", "formula": "Dy36O62Si4", "method": "Quenched from the melt with the learned potential PET-MAD, which also gave the vibrations, and relaxed with its cell in r²SCAN (our DFT code). The gap with vibrations is from one snapshot, so its difference from the gap at rest is noisy. A gap is at Γ. It passes over one filled level for every 20 anions, and up to as many empty ones that are spread over fewer than ten atoms. The optical permittivity is from r²SCAN in VASP.", "check_against_measurements": {"summary": "Barriers for holes were compared with 18 photoemission values from three groups, mostly of simple oxides on GaN. A change of insulator within one group's values was 0.63 eV off, against 1.03 eV for predicting no change, but among the metal oxides alone it was hardly better than predicting no change. Barriers for electrons failed the same check (1.6 eV off, no better than no change), and oxynitrides, the interface's own dipole and the other properties are unchecked.", "properties": {"barrier for holes": {"bar": "missed, with an error in a change of 0.63 eV, where 0.5 was allowed and predicting no change gives 1.03", "least_change_taken_as_resolved": "0.65 eV"}}, "failed": {"barrier for electrons": "an error in a change of 1.63 eV, against a bar of 0.50 and 1.60 for predicting no change"}}, "known_limit": "Against 12 measured cases on GaN and SiC, ten of this method's conduction edges were within about 0.8 eV, as often high as low. MgO's was about 3 eV too low, and that of an oxide of Al and Ti 1.5 eV too high. So a change in the barrier for electrons between insulators was no better than predicting none. Where our DFT code holds a lanthanide's 4f shell in the core, it uses pslibrary's PAW files with an added f projector. That projector was set by agreement with VASP, so a repeat in VASP isn't wholly independent.", "caveats": ["The learned potential treated Dy as Y. DFT has Dy with its 4f shell in the core, so the edges leave out any 4f levels.", "By our own rule, a cell is partly crystallised if its cations' strongest Bragg peak is over half a perfect crystal's. Glassy ones have 0.15 to 0.4 of it, and some lie between.", "The hybrid's gaps of these glasses can miss those of real films by about 2 eV either way. Silica's is 9.9 eV against a measured 8.9 (Afanas'ev and Stesmans, 2000), and MgO's barriers on GaN are 2.3 eV for holes and 0.1 for electrons, against a measured 1.2 and 2.8 (Supardan and colleagues, 2019)."], "quench_ps": 14.1, "partly_crystallised": false, "density_g_cm3": 7.641, "optical_permittivity_zz": 3.662, "gap_ev": {"r2scan": 3.818, "hse06": 4.833, "dielectric_dependent_pbe0": 5.772, "dielectric_dependent_pbe0_with_vibrations": 5.471}, "cations": {"Dy": {"anions_around": 6.333, "median_bond_angstrom": 2.288}, "Si": {"anions_around": 4.0, "median_bond_angstrom": 1.632}}, "largest_force_left_ev_angstrom": 0.043, "structure_from_learned_potential": {"lattice_angstrom": [[11.512, 0.0, 0.0], [0.0, 11.512, 0.0], [0.0, 0.0, 11.512]], "sites_fractional": [["O", 0.1933, 0.606, 0.9674], ["O", 0.3224, 0.8727, 0.8732], ["Si", 0.7127, 0.3605, 0.707], ["O", 0.9527, 0.0009, 0.1907], ["Dy", 0.8342, 0.1323, 0.6443], ["Dy", 0.8988, 0.3887, 0.8933], ["O", 0.6159, 0.8979, 0.8795], ["Dy", 0.1236, 0.2252, 0.7694], ["O", 0.6499, 0.6868, 0.7708], ["O", 0.1729, 0.1106, 0.6011], ["Dy", 0.7807, 0.827, 0.8281], ["O", 0.6741, 0.0349, 0.5489], ["Dy", 0.6631, 0.0842, 0.9028], ["O", 0.589, 0.4192, 0.7413], ["O", 0.7464, 0.2577, 0.7988], ["Dy", 0.0674, 0.7174, 0.053], ["Dy", 0.8207, 0.8616, 0.1446], ["Dy", 0.4116, 0.2879, 0.8286], ["O", 0.6141, 0.5278, 0.5123], ["Dy", 0.5243, 0.6484, 0.3629], ["O", 0.8126, 0.4611, 0.7119], ["Dy", 0.0125, 0.7502, 0.5857], ["Dy", 0.0115, 0.4517, 0.5952], ["Dy", 0.297, 0.7088, 0.5636], ["O", 0.478, 0.6916, 0.9599], ["O", 0.8419, 0.7961, 0.649], ["O", 0.9084, 0.6879, 0.1623], ["O", 0.9508, 0.7774, 0.4123], ["O", 0.3716, 0.5657, 0.4498], ["O", 0.8205, 0.0184, 0.8017], ["Dy", 0.8016, 0.8982, 0.4569], ["O", 0.9734, 0.2142, 0.8837], ["O", 0.771, 0.0489, 0.0497], ["Dy", 0.752, 0.4306, 0.4171], ["O", 0.5623, 0.4964, 0.0751], ["O", 0.1391, 0.8906, 0.1052], ["O", 0.405, 0.8726, 0.6424], ["O", 0.4031, 0.4694, 0.8914], ["O", 0.948, 0.2455, 0.2729], ["O", 0.9983, 0.3843, 0.0832], ["Dy", 0.5843, 0.197, 0.4847], ["Dy", 0.2742, 0.8082, 0.2625], ["Dy", 0.5147, 0.9155, 0.5033], ["Dy", 0.4562, 0.4584, 0.5957], ["O", 0.9146, 0.8381, 0.9678], ["O", 0.8747, 0.4676, 0.2606], ["O", 0.2875, 0.3642, 0.6704], ["Dy", 0.2405, 0.9627, 0.7132], ["O", 0.1001, 0.475, 0.4199], ["Dy", 0.5905, 0.5418, 0.8926], ["Dy", 0.1767, 0.3033, 0.0743], ["O", 0.7776, 0.5282, 0.9568], ["O", 0.2282, 0.2317, 0.3821], ["O", 0.4169, 0.6998, 0.1954], ["O", 0.1652, 0.8459, 0.586], ["O", 0.1301, 0.6077, 0.6385], ["O", 0.1611, 0.0098, 0.3024], ["O", 0.7842, 0.3107, 0.123], ["Dy", 0.3283, 0.2078, 0.5607], ["Dy", 0.271, 0.4229, 0.361], ["O", 0.3925, 0.7993, 0.4126], ["O", 0.987, 0.2576, 0.5969], ["O", 0.692, 0.2639, 0.3391], ["Dy", 0.7459, 0.5812, 0.1322], ["O", 0.1185, 0.111, 0.0899], ["O", 0.0497, 0.4232, 0.7825], ["Si", 0.4739, 0.1525, 0.0693], ["O", 0.5208, 0.1663, 0.2017], ["Dy", 0.2264, 0.5127, 0.802], ["Dy", 0.0603, 0.1506, 0.4486], ["O", 0.6424, 0.5102, 0.2847], ["Si", 0.9078, 0.3508, 0.1862], ["O", 0.8796, 0.5602, 0.502], ["O", 0.3122, 0.1269, 0.8027], ["O", 0.6421, 0.7694, 0.4746], ["O", 0.9161, 0.0422, 0.5005], ["Dy", 0.7291, 0.6408, 0.6077], ["O", 0.4348, 0.3326, 0.445], ["O", 0.2952, 0.417, 0.1743], ["Dy", 0.2704, 0.0126, 0.9781], ["O", 0.5425, 0.2449, 0.9867], ["Dy", 0.9956, 0.6122, 0.3253], ["O", 0.4926, 0.2304, 0.654], ["O", 0.3882, 0.6207, 0.6996], ["O", 0.3354, 0.1771, 0.0824], ["O", 0.4326, 0.0773, 0.4434], ["O", 0.2244, 0.3244, 0.9027], ["Dy", 0.7916, 0.1277, 0.229], ["Dy", 0.3654, 0.5629, 0.0607], ["Dy", 0.3396, 0.1054, 0.2817], ["Dy", 0.5083, 0.8363, 0.0744], ["O", 0.7391, 0.9593, 0.2925], ["Dy", 0.4727, 0.7833, 0.7961], ["O", 0.4927, 0.0312, 0.0036], ["O", 0.3654, 0.9454, 0.1708], ["O", 0.1471, 0.6723, 0.2233], ["O", 0.7245, 0.2994, 0.578], ["Si", 0.0913, 0.0039, 0.1799], ["Dy", 0.5968, 0.3489, 0.1803], ["O", 0.6676, 0.7558, 0.1342], ["Dy", 0.9579, 0.0405, 0.9483], ["O", 0.1136, 0.0171, 0.8487]]}, "structure_after_r2scan": {"lattice_angstrom": [[11.432, 0.221, -0.007], [0.221, 11.583, 0.205], [-0.007, 0.205, 11.421]], "sites_fractional": [["O", 0.1892, 0.6107, 0.9644], ["O", 0.3413, 0.8779, 0.8861], ["Si", 0.6992, 0.3519, 0.7102], ["O", 0.9482, 0.0075, 0.1796], ["Dy", 0.8592, 0.1468, 0.668], ["Dy", 0.8953, 0.3871, 0.8904], ["O", 0.6143, 0.8913, 0.8797], ["Dy", 0.1303, 0.2275, 0.7682], ["O", 0.6525, 0.6838, 0.7678], ["O", 0.1789, 0.1132, 0.6024], ["Dy", 0.7817, 0.8199, 0.8305], ["O", 0.6656, 0.0209, 0.5516], ["Dy", 0.6568, 0.0788, 0.8948], ["O", 0.5713, 0.4081, 0.7415], ["O", 0.7319, 0.2471, 0.8036], ["Dy", 0.0647, 0.7235, 0.0556], ["Dy", 0.8127, 0.864, 0.1503], ["Dy", 0.4124, 0.2887, 0.8278], ["O", 0.6143, 0.5276, 0.5124], ["Dy", 0.5272, 0.654, 0.3581], ["O", 0.791, 0.4544, 0.723], ["Dy", 0.0167, 0.7519, 0.5921], ["Dy", 0.0265, 0.4526, 0.5873], ["Dy", 0.2992, 0.717, 0.5618], ["O", 0.4847, 0.6836, 0.9542], ["O", 0.8414, 0.7906, 0.6513], ["O", 0.9041, 0.6895, 0.1649], ["O", 0.956, 0.7774, 0.4176], ["O", 0.3699, 0.5735, 0.4425], ["O", 0.8204, 0.0084, 0.8037], ["Dy", 0.8051, 0.9085, 0.4712], ["O", 0.9571, 0.203, 0.8443], ["O", 0.7632, 0.0493, 0.0476], ["Dy", 0.7533, 0.4248, 0.4194], ["O", 0.5663, 0.4956, 0.0717], ["O", 0.1359, 0.8942, 0.1086], ["O", 0.4019, 0.8716, 0.6374], ["O", 0.3978, 0.4686, 0.8917], ["O", 0.9436, 0.2405, 0.2763], ["O", 0.9954, 0.3715, 0.0783], ["Dy", 0.5901, 0.1884, 0.4915], ["Dy", 0.2714, 0.8066, 0.2574], ["Dy", 0.5146, 0.9141, 0.4977], ["Dy", 0.4518, 0.464, 0.5898], ["O", 0.9138, 0.8401, 0.9719], ["O", 0.8773, 0.4661, 0.2589], ["O", 0.2844, 0.3648, 0.668], ["Dy", 0.2448, 0.9656, 0.7197], ["O", 0.1048, 0.4728, 0.4129], ["Dy", 0.5937, 0.5348, 0.8864], ["Dy", 0.1851, 0.3078, 0.0814], ["O", 0.7824, 0.5338, 0.9558], ["O", 0.2304, 0.2357, 0.3734], ["O", 0.4132, 0.7003, 0.1886], ["O", 0.1632, 0.849, 0.6043], ["O", 0.1375, 0.6065, 0.6322], ["O", 0.1557, 0.0127, 0.305], ["O", 0.778, 0.3171, 0.1252], ["Dy", 0.3311, 0.2112, 0.5565], ["Dy", 0.2787, 0.428, 0.3551], ["O", 0.3921, 0.8044, 0.4067], ["O", 0.997, 0.2651, 0.5913], ["O", 0.6918, 0.2644, 0.3435], ["Dy", 0.7426, 0.5814, 0.1311], ["O", 0.1222, 0.1183, 0.0912], ["O", 0.0452, 0.4272, 0.7828], ["Si", 0.4819, 0.1527, 0.0715], ["O", 0.5328, 0.1604, 0.2032], ["Dy", 0.2226, 0.5132, 0.8038], ["Dy", 0.0606, 0.1533, 0.4453], ["O", 0.6405, 0.509, 0.2852], ["Si", 0.9044, 0.3483, 0.1861], ["O", 0.8806, 0.5517, 0.5024], ["O", 0.3105, 0.1302, 0.8115], ["O", 0.6449, 0.7674, 0.4706], ["O", 0.9183, 0.0493, 0.5144], ["Dy", 0.7308, 0.6392, 0.6035], ["O", 0.4378, 0.3372, 0.4439], ["O", 0.313, 0.4155, 0.1707], ["Dy", 0.2746, 0.0208, 0.9823], ["O", 0.5432, 0.2446, 0.9831], ["Dy", 0.9919, 0.6139, 0.3272], ["O", 0.4929, 0.2168, 0.6573], ["O", 0.3928, 0.6227, 0.6962], ["O", 0.3417, 0.1795, 0.0881], ["O", 0.4348, 0.0817, 0.4415], ["O", 0.2206, 0.3259, 0.9052], ["Dy", 0.7839, 0.1297, 0.2245], ["Dy", 0.3669, 0.5662, 0.0548], ["Dy", 0.3372, 0.1007, 0.2804], ["Dy", 0.5007, 0.8355, 0.0613], ["O", 0.7436, 0.9629, 0.2997], ["Dy", 0.4792, 0.7806, 0.7907], ["O", 0.4962, 0.0329, 0.0058], ["O", 0.3607, 0.9454, 0.1664], ["O", 0.1457, 0.6706, 0.2252], ["O", 0.7248, 0.295, 0.5823], ["Si", 0.0885, 0.0096, 0.1792], ["Dy", 0.5855, 0.3523, 0.1904], ["O", 0.661, 0.7587, 0.1414], ["Dy", 0.9531, 0.0352, 0.9472], ["O", 0.1171, 0.0154, 0.8558]]}, "run_times": ["r²SCAN and HSE06 on the channel's crystal in our DFT code (4 atoms): 11 s on 16 vCPUs (Intel Xeon).", "melt, quench and vibrations of the glass with PET-MAD, 6 runs (102 atoms): 1,871 to 2,344 s each on 4 vCPUs (AMD EPYC, Intel Xeon).", "r²SCAN relaxation of the glass in our DFT code, 6 runs (102 atoms): 235 to 372 s each on 16 vCPUs (AMD EPYC, Intel Xeon).", "levels of the glass in our DFT code, once with HSE06 and twice with dielectric-dependent PBE0, 6 runs (102 atoms): 291 to 630 s each on 16 vCPUs (AMD EPYC, Intel Xeon).", "melt and quench of the insulator on the channel with PET-MAD, 10 runs (279 atoms): 554 to 1,797 s each on 16 vCPUs (AMD EPYC, Intel Xeon).", "r²SCAN relaxation of the stack in our DFT code, 10 runs (369 atoms): 335 to 1,043 s each on 16 vCPUs (Intel Xeon)."]}